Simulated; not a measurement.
{"material": "amorphous Fe₇₈Co₁₂B₁₀", "nominal_atomic_percent": {"B": 10.0, "Co": 12.0, "Fe": 78.0}, "how_its_cells_were_made": "The learned potential PET-OMat-S 1.0 cooled 4 melts of about 100 atoms (starting temperature 2700 to 3100 K) at 74 to 84 K/ps, with its pressure corrected to DFT's, to 45% of their starting temperature, and then to 300 K in a few ps. VASP, in r²SCAN at one k-point, with collinear spin from a ferromagnetic start, then relaxed each glass's atoms and volume at 0 K. So fast a quench leaves more disorder than a real glass has, and the composition may really crystallise or unmix.", "cell": "Number 3 of 4. One cell's values scatter about the glass's.", "atoms_in_the_cell": {"B": 10, "Co": 12, "Fe": 78}, "structure": {"method": "A learned potential's quench, relaxed in r²SCAN by VASP.", "cubic_cell_side_angstrom": 10.399, "positions_angstrom": {"B": [[7.85, 4.34, 2.31], [8.52, 6.8, 6.73], [1.78, 5.23, 0.44], [2.22, 2.18, 4.93], [7.51, 7.23, 3.39], [6.2, 1.12, 9.02], [3.86, 9.14, 4.71], [8.28, 9.61, 0.87], [5.02, 3.68, 6.77], [7.57, 0.46, 5.88]], "Co": [[8.93, 8.15, 2.34], [2.0, 9.6, 1.94], [5.58, 7.91, 4.04], [4.17, 0.28, 9.32], [4.81, 1.78, 2.94], [0.43, 8.01, 9.18], [0.42, 1.93, 0.6], [7.69, 6.31, 1.49], [2.89, 0.31, 4.05], [3.87, 5.36, 0.17], [4.08, 6.61, 8.56], [0.18, 8.7, 0.96]], "Fe": [[5.48, 10.32, 4.92], [9.19, 1.03, 4.23], [8.47, 7.72, 10.19], [1.24, 5.72, 4.65], [4.2, 8.89, 0.46], [6.69, 2.71, 1.83], [0.4, 7.23, 6.81], [8.24, 1.38, 0.2], [3.28, 0.02, 6.79], [6.94, 2.98, 9.42], [6.81, 1.76, 4.44], [7.03, 6.48, 5.28], [2.53, 5.68, 2.3], [7.33, 0.46, 2.43], [4.98, 5.66, 6.49], [4.68, 2.78, 0.01], [2.95, 7.94, 3.31], [6.98, 9.54, 9.52], [5.43, 3.82, 4.7], [3.96, 5.85, 4.3], [7.72, 5.42, 9.54], [0.32, 3.3, 4.7], [3.23, 1.02, 1.3], [5.5, 4.68, 8.7], [9.41, 9.72, 5.97], [9.62, 10.06, 9.72], [8.88, 3.94, 0.55], [4.76, 6.8, 1.95], [5.04, 8.71, 8.41], [9.59, 5.94, 8.39], [7.04, 8.76, 6.41], [1.19, 1.67, 2.96], [0.68, 7.19, 2.78], [3.11, 4.19, 8.41], [4.26, 1.91, 5.53], [4.7, 9.71, 2.71], [9.44, 5.17, 5.82], [8.89, 8.48, 7.94], [1.85, 2.23, 7.05], [2.7, 3.61, 3.57], [7.31, 4.74, 6.94], [2.38, 1.93, 9.38], [8.0, 3.76, 4.46], [0.9, 4.49, 7.11], [6.2, 4.73, 0.76], [1.83, 10.03, 9.97], [3.03, 4.0, 5.87], [6.71, 2.41, 6.87], [0.69, 3.9, 9.68], [2.51, 3.35, 1.04], [0.58, 4.27, 2.18], [9.15, 2.63, 2.53], [4.54, 8.01, 6.24], [10.26, 6.16, 0.58], [5.69, 0.61, 0.7], [8.17, 0.66, 7.95], [8.96, 3.53, 8.28], [4.47, 2.19, 7.99], [1.67, 6.08, 8.92], [0.39, 9.46, 3.76], [9.24, 2.14, 6.3], [9.22, 5.58, 3.28], [7.65, 9.33, 4.17], [6.62, 8.55, 1.67], [2.57, 8.37, 8.12], [5.77, 0.24, 7.23], [0.04, 1.63, 8.61], [2.67, 6.33, 6.6], [0.93, 0.72, 5.46], [9.31, 7.55, 4.82], [2.28, 7.43, 0.55], [6.74, 6.97, 7.96], [1.89, 8.6, 5.5], [6.39, 5.41, 3.26], [4.56, 4.16, 2.29], [0.75, 9.93, 7.61], [5.85, 7.03, 10.19], [9.77, 0.27, 1.93]]}}, "density": {"method": "The volume that VASP's r²SCAN gave after the learned potential's quench.", "known_error": "Against 31 measured amorphous metals it was 3% high on average, and its root-mean-square error in a change was 9%.", "g_per_cm3": 7.64}}